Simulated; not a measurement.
{"film": "amorphous In–Ga–Zn oxide (In:Ga:Zn = 10:1:1)", "defect": "an oxygen vacancy", "method": "Plane-wave PAW DFT in VASP 6.6.1, with the potentials In_d, Ga_d_GW, Zn, O and H, at 450 eV, in a periodic amorphous cell of about 72 metal atoms, made self-consistent at the one k-point (¼, ¼, ¼). Each run begins with a rough one in PBEsol, which in a charged cell gives a BRMIX warning, as it starts from neutral atoms. Every run is a single point at a structure that r²SCAN relaxed in our DFT code, in a cell that a learned potential had quenched. A defect's structure is a minimum from a search about one site. It needn't be the lowest there, nor its charge the stable one. The cell has one defect for about 100 O, and a uniform background cancels any charge. Its O are matched to the perfect film's by the least movement, which also names any vacant site, and a distance from the defect is from the nearest of that site and its H. r²SCAN and LAK are meta-GGAs, and HSE06 is a screened hybrid. A quadrupole coupling, as NMR sees it, is C_Q = eQV_zz/h, where V_zz is the largest principal value in size of the electric field gradient at the nucleus, with the atoms at rest and no spin. η is that tensor's asymmetry, from 0 to 1, and near 1 the sign of C_Q means little. Q is 2.85783 for ²H, −25.58 for ¹⁷O, 772 for ¹¹⁵In, 107 for ⁷¹Ga and 122 for ⁶⁷Zn, in mb (Pyykkö, Mol. Phys. 116, 1328, 2018), the last good to 8%. The cores are frozen, so their polarisation is left out. The atoms described are any H, any hydroxyl's O, the nearest metal to any H on metal and, where electrons are trapped, the nearby metal or pair of metals whose spheres gain most s electrons in r²SCAN. Beside an H, those must also match the metals that hold the electrons in our DFT code. If that leaves no O or no metal, the most changed one is added, which is that within 4 Å whose 1s level the defect moves most, up or down. In, Ga and Zn count as bonded to O within 2.65, 2.35 and 2.5 Å, and to H within 2.45, 2.2 and 2.25, and H to O within 1.3.", "film's_making": "The film is modelled by 7 cubic, periodic and stoichiometric cells of 177 atoms, with no surface and no hydrogen of their own. A learned potential cooled each from a melt, at 30 K/ps from 1,900 to 700 K, at no pressure. Most compositions were cooled more slowly, but those like this one then tend to crystallise. 1 more of this film's cells was dropped for beginning to crystallise. r²SCAN relaxed the cells to zero pressure, though a cube keeps a shear stress of about 1 GPa, and aged them: it put a vacancy (neutral, and +2) or a proton at each O, or a hydride beside each metal atom, relaxed, undid that and relaxed again, and kept any form that was over 0.04 eV lower with no O–O or metal–metal bond. A wider search can still find lower ones. A sputtered or ALD film isn't made so, and its structure may differ.", "known_errors": "Against PySCF's r²SCAN with all electrons in 11 small molecules, the gradients at In, Ga and Zn were on average 10 to 12% too small with the usual potentials, and 2 to 4% with semicore ones, which free the next s and p shells. With either they were about 4% too small at O, and 3% too large at H. In four cells of amorphous InGaZnO₄, semicore potentials raised In's by 10%, Ga's by 9% and Zn's by 4%. No value here is corrected for that. In five defects' cells with the usual potentials, a cutoff of 600 eV or four k-points moved an element's in r²SCAN by under 1% on average. No larger cell was tried, and no second code has repeated a film.", "lab_check": "Against seven measured couplings of Zn, Ga and O in crystalline oxides and hydroxides, r²SCAN's median miss was 20%, which misses our bar of 15%, LAK's 20% and HSE06's 18%. r²SCAN's were 20 to 26% too small at three Ga, 43% at the one Zn, and up to 17% too large at three O. With semicore potentials, which we tried afterwards, its median miss was 18%. We found none at In or H, or in a film.", "series": "Quadrupole couplings: oxygen vacancies in amorphous In–Ga–Zn oxide (In:Ga:Zn = 10:1:1)", "cell": {"name": "cell 6, site 125", "atoms_with_no_defect": "In60 Ga6 Zn6 O105", "side_Å": 13.31, "film's_density_g/cm³": 6.57}, "charge": "+2", "metals_about_the_vacant_site_in_the_perfect_film": "In4", "atoms_within_4_Å_of_the_defect_or_described_below,_by_their_numbers_in_this_cell,_xyz_in_Å": "the vacant site: 0.00 0.00 0.00; O 160: -1.02 0.75 1.04; O 100: -0.28 -0.53 -1.83; In 52: 1.17 1.13 1.26; In 6: -2.00 0.39 -0.85; In 22: 0.18 -2.35 0.67; O 152: 1.12 -0.93 2.00; O 95: 2.27 0.87 -0.59; In 41: 1.78 -0.72 -1.90; In 10: -0.76 -0.37 2.85; O 161: 1.66 -2.49 -0.77; O 77: -1.68 -2.08 1.89; O 126: 1.03 3.15 0.55; O 175: -2.75 -1.51 -1.33; O 135: -2.45 2.53 -0.68; O 115: 0.39 1.42 3.34; In 48: 2.11 2.93 -1.37; In 24: -0.91 3.80 -0.06; O 89: -2.46 0.78 -3.00; In 49: -1.62 -1.33 -3.36; O 119: 3.13 1.16 2.17; O 148: -3.96 0.39 0.29", "about_this_form": ["The film doesn't go back once this defect is undone, so its changes include a lasting rearrangement."], "nuclei": [{"nucleus": "¹⁷O of atom 100", "is": "the most changed O within 4 Å", "neighbours_(and_how_many_O_each_metal_has)": "In at 2.07 Å (5 O), In at 2.18 Å (6 O), In at 2.18 Å (6 O)", "from_the_defect_Å": 1.93, "in_the_perfect_film": "Zn at 2.05 Å (4 O), In at 2.07 Å (5 O), In at 2.22 Å (6 O), In at 2.40 Å (6 O)", "moved_from_there_Å": 1.34, "in_the_perfect_film_in_r²SCAN": {"C_Q_MHz": -2.57, "η": 0.75}, "C_Q_MHz": {"r²SCAN": 4.22, "LAK": 3.84, "HSE06": 4.57}, "η": {"r²SCAN": 0.37, "LAK": 0.35, "HSE06": 0.39}}, {"nucleus": "¹¹⁵In of atom 49", "is": "the most changed metal within 4 Å", "neighbours": "O at 2.12, 2.14, 2.15, 2.18, 2.30 and 2.33 Å; nearest metal Zn at 2.93 Å", "from_the_defect_Å": 3.96, "in_the_perfect_film": "O at 2.12, 2.16, 2.16, 2.22, 2.23 and 2.50 Å; nearest metal Zn at 2.91 Å", "moved_from_there_Å": 0.28, "in_the_perfect_film_in_r²SCAN": {"C_Q_MHz": 158, "η": 0.79}, "C_Q_MHz": {"r²SCAN": -63, "LAK": -61, "HSE06": -68}, "η": {"r²SCAN": 0.94, "LAK": 0.95, "HSE06": 0.96}}], "other_atoms_within_4_Å": {"columns": "the atom (and its neighbours), its distance from the defect in Å, C_Q in MHz in the perfect film in r²SCAN, the same here in r²SCAN, LAK and HSE06, and η here in r²SCAN", "rows": ["O 160 (In4) 1.64 -1.70 3.69 3.50 3.87 0.15", "In 52 (6 O) 2.06 -129 123 121 130 0.69", "In 6 (6 O, was 5 O) 2.20 199 -158 -157 -166 0.17", "In 22 (5 O) 2.45 -129 263 260 280 0.30", "O 152 (In4) 2.47 -2.07 -1.33 -1.24 -1.46 0.77", "O 95 (In4) 2.50 2.03 -0.99 -0.86 -1.12 0.84", "In 41 (5 O) 2.70 -87 157 155 165 0.45", "In 10 (5 O) 2.97 339 259 256 273 0.86", "O 161 (In3Zn) 3.09 1.48 1.18 1.16 1.21 0.65", "O 77 (In4) 3.27 1.50 3.64 3.31 3.95 0.37", "O 126 (In4) 3.35 2.10 2.01 1.95 2.06 0.45", "O 175 (In4) 3.41 2.17 2.73 2.47 2.95 0.56", "O 135 (In3Ga) 3.59 -3.01 3.23 3.13 3.28 0.31", "O 115 (In3Ga) 3.65 -2.12 2.04 1.99 2.09 0.50", "In 48 (6 O) 3.86 -159 -176 -175 -186 0.39", "In 24 (5 O) 3.91 -251 -193 -189 -205 0.56", "O 89 (In3Zn) 3.96 4.24 -2.62 -2.43 -2.80 0.67", "O 119 (In3Zn) 3.98 -2.13 2.05 1.92 2.13 0.52", "O 148 (In4) 3.99 3.50 3.05 2.77 3.30 0.83"]}, "run_times": ["r²SCAN ground state, with core levels and field gradients, in VASP, 2 runs (176 to 177 atoms): 793 to 828 s each on 16 vCPUs (AMD EPYC).", "LAK ground state, with core levels and field gradients, in VASP (176 atoms): 693 s on 16 vCPUs (AMD EPYC).", "HSE06 ground state, with core levels and field gradients, in VASP (176 atoms): 3,260 s on 16 vCPUs (AMD EPYC)."]}